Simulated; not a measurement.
{"formula": "Cu2Zn3(AsO4)4", "space_group": "P1", "property": "refractive index and optical absorption", "method": {"name": "r²SCAN by independent particles, moved to HSE06's gap, without excitons, local fields, phonons or spin–orbit coupling", "program": "dft"}, "notes": ["The onsets share the error of HSE06's gap. In our one test on a compound with trivalent Cu, Ag or Au, the mixed-valent AgO, HSE06's gap was a few tenths of an eV narrower than the measured one, though it often overstates other metals' gaps between d levels.", "Coordinates of k are in the reciprocal axes of the conventional cell.", "The remaining notes are on the crystal's structure and ground state.", "The gap of an oxide of Zn, Cd, In or tetravalent Sn in r²SCAN is often half the real one."], "caution": "Some of these results are doubtful; see the notes after them.", "structure": {"cell": {"a": 5.305, "b": 6.887, "c": 9.246, "alpha": 81.32, "beta": 79.68, "gamma": 69.6}, "sites": [["Cu", "1a", 0, 0, 0], ["Cu", "1a", 0.4807, 0.0022, 0.4871], ["Zn", "1a", 0.1139, 0.6868, 0.6529], ["Zn", "1a", 0.3837, 0.312, 0.8619], ["Zn", "1a", 0.8445, 0.3523, 0.3469], ["As", "1a", 0.0269, 0.7853, 0.3188], ["As", "1a", 0.4658, 0.2244, 0.177], ["As", "1a", 0.5567, 0.7787, 0.8082], ["As", "1a", 0.9759, 0.2283, 0.676], ["O", "1a", 0.1742, 0.9923, 0.6145], ["O", "1a", 0.1858, 0.8635, 0.1523], ["O", "1a", 0.1822, 0.362, 0.6911], ["O", "1a", 0.251, 0.692, 0.4397], ["O", "1a", 0.228, 0.3299, 0.0648], ["O", "1a", 0.2771, 0.1634, 0.3411], ["O", "1a", 0.3294, 0.9954, 0.885], ["O", "1a", 0.3991, 0.6096, 0.7958], ["O", "1a", 0.6256, 0.3865, 0.1941], ["O", "1a", 0.6848, 0.8581, 0.6299], ["O", "1a", 0.6809, -0.0019, 0.1037], ["O", "1a", 0.7478, 0.3511, 0.564], ["O", "1a", 0.7911, 0.0224, 0.3759], ["O", "1a", 0.8045, 0.1705, 0.8451], ["O", "1a", 0.855, 0.6322, 0.3067], ["O", "1a", 0.859, 0.6894, 0.8646]], "relaxed_in": "r²SCAN", "starting_structure": "a calculated one from the Alexandria database"}, "values": {"refractive_index_at_long_wavelengths": 2.11, "electronic_permittivity": 4.45, "refractive_index_at_589_nm": 2.57, "refractive_index_at_589_nm_by_polarisation": {"at 20° from b": 1.92, "nearly perpendicular to the bc plane": 2.44, "at 30° from c": 3.18}, "birefringence_at_long_wavelengths": 0.555, "birefringence_at_589_nm": 1.264, "abbe_number": null, "onset_of_direct_absorption_at_1_per_μm_eV": 2.13, "onset_above_band_gap_eV": 0.04, "onset_of_direct_absorption_at_10_per_μm_eV": 2.31, "direct_absorption_at_589_nm_per_μm": 0, "efficiency_of_an_ideal_solar_cell_0.5_μm_thick_by_direct_absorption_percent": 19.5}, "ground_state": {"method": "r²SCAN", "program": "dft", "energy_above_hull_meV_per_atom": 90, "magnetic_order": "none"}, "notes_on_the_results": {"notes": ["The shift to HSE06's gap, of 1.22 eV, is probably set by d or f levels. It would then be false for the other transitions, and this spectrum far from the real one.", "Every transition is moved up by 1.22 eV, which makes the least direct gap 2.13 eV, as in HSE06. The band gap in HSE06 is 2.09 eV, and without phonons nothing is absorbed between the two.", "The transition across r²SCAN's least direct gap, at the zone-boundary point k = (0.5, 0, 0), is weak: its Kane energy 2|p|²/m is 0.02 eV, as a mean over polarisations. No transition at that point up to 3.0 eV higher has a mean Kane energy of 1 eV.", "Some polarisation reaches 1 per μm at 2.13 eV, and at 2.26 eV all of them do, a spread of 0.13 eV. The first polarisation lies at 31° from c and the last at 25° from b, 88° apart.", "Up to 9 eV, the mean ε₂, smoothed by 0.1 eV, has peaks of 4.1 at 3.0 eV, 2.4 at 4.0 eV and 2.0 at 7.5 eV.", "The mean index rises by 0.1871 from 656 to 486 nm, for an Abbe number of 8.4, which doesn't count, since the crystal absorbs at or near those wavelengths.", "Sunlight (AM1.5G) offers 12.7 mA/cm² above the band gap of 2.09 eV, of which a film 500 nm thick on a mirror, with no reflection at its front, absorbs 11.8. With only the radiative loss of a perfect absorber with that gap, a film's efficiency would be 19.5%. That is as uncertain as the absorption near the edge.", "The shift exceeds the gap that it corrects, so the strength of the absorption near the edge is uncertain. Local fields, which are strong in a molecule or a molecular ion, would lower the index most along its bonds, and can halve the birefringence.", "If this gap lies between the filled and the empty d levels of Cu, HSE06 may overstate it, since in pyrite it sets such levels over 1 eV farther apart than GW does (Zhang and Jiang, 2021, Front. Chem. 9, 747972). The onsets would then be too high, and the index too low.", "In hindsight, the test on AgO probably shows no error of HSE06's."], "on_the_method": {"known_error": "In our test on pyrite, in which so large a shift was set by d levels, this method put the edge of absorption over 1 eV too high."}}, "run_times": {"this_property": ["HSE06 single point with band energies (25 atoms, 60 k-points, bands at 8 k-points): 4.2 min on 32 vCPUs (Intel Xeon).", "r²SCAN single point with independent-particle optics (25 atoms, 120 k-points, 185 bands, k·p interpolation between the k-points): 85 s on 16 vCPUs (AMD EPYC).", "r²SCAN single point with independent-particle optics (25 atoms, 120 k-points, 1 k-point for the optics, 32 empty bands): 51 s on 16 vCPUs (AMD EPYC).", "Together these used 2.9 vCPU-hours."]}}